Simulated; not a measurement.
{"material": "amorphous SiO₂/largely crystalline HfO₂ with an oxide layer of 75% Sr and 25% B", "family": "dipole layers between amorphous silica and largely crystalline hafnia", "design": {"dopant": "B", "codopant": "Sr", "share": 75}, "added_cations_1e14_per_cm2": {"B": 1.81, "Sr": 5.44}, "method": "Learned potentials made this structure. NEP89 quenched the two films, and PET-MAD relaxed them, and then, with every mass set to 25 u, melted the middle of the stack at 5000 K, held it at 3200 K for 4.5 ps, cooled it to 1400 K in 9 ps and then to 100 K, and relaxed it. r²SCAN at 500 eV (PAW, Γ point, dipole correction) then relaxed it for up to 12 steps, towards 0.12 eV/Å. Atoms tagged 0 stayed where the potentials put them, and those tagged 2 moved as one body. The undoped stacks' and crystalline oxides' values were calculated beforehand in the DFT code, with the same PAW files. A threshold shift is the vacuum step of a blank, which is the same stack with a layer of HfO₂, less this stack's.", "check_against_measurements": "This method missed its check: for six elements, differences between mean shifts were 0.32 V off, where 0.25 was allowed and predicting no change gives 0.44. That supports a large change's direction, and not its size. The other quantities are unchecked. No measured shift was compared for B. Measured with Sr alone, in other stacks: the most negative of five caps of unknown dose (Kirsch et al., Applied Physics Letters, 2008), whose shifts were 0.25 to 0.6 V in size (Sivasubramani et al., VLSI Symposium 2007).", "limits": "There is no silicon channel, gate metal or fixed charge, and the layer was put at the interface by hand. The potentials have no explicit long-range electrostatics. PET-MAD's energies favour large dipoles more than r²SCAN's do, so it probably exaggerates differences between layers. The slab's free faces can set its gap. The melt's height is fixed by an assumed volume for each oxide, which the added thickness mostly repeats.", "note": "This is one small glass. Its step scatters from glass to glass by 0.6 to 1.2 V, depending on the layer, so only the mean of many is a prediction. A state's shares are as the DFT code divides it among the atoms, and another division would give other shares.", "zero_of_the_shifts": "The blank only adds HfO₂ to HfO₂, which should shift nothing, yet its vacuum step lies 0.26 ± 0.05 V from that of the stack with no layer, for an unknown cause. So the zero of these shifts is unsure by about that much, and those from the blank were mostly more negative than the measured ones.", "threshold_shift_of_all_cells_V": {"mean": -0.932, "standard_error": 0.089, "cells": 127, "mean_from_the_stack_with_no_layer": -0.661}, "r2SCAN": {"vacuum_step_hafnia_less_silica_eV": -1.545, "slab_gap_eV": 3.586, "highest_filled_state_shares": {"O": 0.96, "Si": 0.02, "Hf": 0.01, "Sr": 0.01, "B": 0.0}, "lowest_empty_state_shares": {"O": 0.47, "Si": 0.0, "Hf": 0.52, "Sr": 0.0, "B": 0.0}, "threshold_shift_V": 0.256, "largest_force_left_eV_per_angstrom": 0.041, "dopants": {"B": {"effective_coordination_number": 3.41, "oxygen_bond_angstrom": 1.421, "share_of_its_oxygens_on_Si": 0.29, "share_of_its_oxygens_on_Hf": 0.71}, "Sr": {"effective_coordination_number": 5.81, "oxygen_bond_angstrom": 2.601, "share_of_its_oxygens_on_Si": 0.52, "share_of_its_oxygens_on_Hf": 0.69}}, "Si_O_Si_bridges": 41, "oxygens_on_one_Si": 14, "O_O_bonds": 0}, "structure_from_the_learned_potentials": {"cell_angstrom": [10.5, 10.5, 29.0], "elements": "O O O Si O Si Si Si Si O O O Si O O Si O O Si O Si O O Si O Si O Si O Si O O O O O Si O O Si O Si O O O O O O Si O O O O O O O Si O Si Si Si Si O Si O O O O O Si O O O O Hf O Hf Hf O O O O O O O O O Hf Hf O O O Hf O Hf O O O O Hf O Hf O O O Hf O Hf Hf O O O O Hf Hf Hf O Hf Hf O Hf O O O Hf Hf Hf O O O Hf O Hf O O O O O O O O Hf O O O Sr Sr B O O Sr O O O Sr Sr Sr B O O O O", "tags": "10100111100101111100001100001000111111010101001000010001111010110101010022122122122221112121112222212211211121221221111211112212122111212111122211111111111111111", "positions_angstrom": [[3.043, 5.107, 10.19], [8.64, 5.703, 7.557], [2.178, 9.78, 9.161], [5.654, 4.928, 6.747], [6.681, 10.021, 8.856], [5.99, 1.1, 9.237], [1.746, 8.693, 15.989], [3.539, 6.366, 11.167], [1.672, 4.815, 9.297], [6.353, 4.644, 8.193], [8.553, 8.902, 7.438], [1.802, 2.275, 12.185], [1.719, 0.686, 8.538], [9.828, 1.906, 11.112], [10.072, 5.539, 14.27], [8.826, 0.673, 10.871], [4.732, 0.575, 10.138], [8.371, 10.444, 12.216], [2.967, 1.622, 5.969], [2.766, 3.223, 5.658], [8.082, 9.222, 8.936], [2.188, 3.916, 8.026], [4.489, 0.982, 12.744], [0.827, 2.488, 10.93], [8.873, 7.211, 5.41], [7.969, 4.474, 8.404], [9.904, 9.843, 5.398], [2.728, 4.519, 6.611], [2.034, 9.376, 14.534], [0.227, 0.651, 5.939], [0.451, 7.987, 6.779], [4.494, 1.259, 5.475], [5.681, 2.807, 9.976], [9.217, 10.032, 9.775], [8.11, 4.191, 9.986], [3.043, 8.438, 9.271], [1.49, 1.694, 9.714], [7.364, 7.926, 9.78], [8.563, 2.838, 6.016], [3.096, 9.722, 11.825], [8.208, 5.837, 5.986], [7.521, 1.523, 10.262], [2.876, 1.287, 7.563], [6.865, 3.552, 12.262], [8.455, 3.114, 7.63], [5.592, 3.574, 5.882], [3.264, 6.032, 12.701], [9.53, 8.482, 6.225], [0.432, 0.506, 7.554], [6.58, 5.996, 5.939], [1.726, 0.815, 5.276], [2.573, 7.552, 10.574], [4.114, 5.325, 6.873], [0.811, 6.047, 8.565], [7.326, 1.817, 5.6], [9.478, 10.322, 13.432], [2.796, 1.637, 14.782], [4.572, 10.342, 11.599], [5.805, 8.074, 10.349], [1.43, 6.865, 7.313], [7.059, 3.169, 10.743], [1.761, 5.754, 6.162], [9.538, 2.014, 15.528], [0.721, 4.029, 10.359], [8.563, 4.352, 5.33], [5.151, 6.648, 10.898], [5.712, 1.647, 7.714], [4.654, 8.518, 9.272], [5.797, 2.002, 6.143], [9.377, 1.326, 14.093], [2.737, 7.598, 7.944], [9.898, 2.016, 5.635], [8.282, 3.065, 21.91], [9.755, 10.064, 23.295], [6.907, 6.257, 17.877], [9.757, 3.064, 23.295], [1.918, 8.314, 22.192], [9.895, 0.012, 18.689], [0.551, 4.812, 23.662], [3.031, 6.564, 21.907], [6.687, 3.08, 18.163], [5.752, 6.566, 21.713], [8.61, 1.316, 23.723], [3.359, 4.814, 23.721], [8.28, 6.567, 21.911], [9.268, 2.701, 18.743], [5.213, 2.736, 19.461], [9.66, 9.208, 20.068], [0.55, 8.315, 23.665], [9.777, 4.896, 19.771], [5.751, 10.064, 21.714], [6.043, 9.891, 19.503], [4.451, 4.74, 19.661], [0.536, 6.465, 19.524], [0.505, 3.064, 21.707], [5.799, 1.314, 23.67], [3.033, 3.064, 21.906], [8.611, 8.316, 23.724], [4.505, 3.063, 23.297], [4.614, 0.846, 19.376], [7.168, 1.316, 22.199], [3.358, 1.315, 23.72], [1.248, 7.192, 15.454], [1.667, 1.472, 20.123], [7.17, 4.815, 22.197], [9.24, 9.014, 14.318], [5.602, 6.378, 19.547], [0.539, 5.265, 15.948], [0.502, 10.063, 21.708], [7.069, 5.006, 20.093], [0.503, 6.565, 21.708], [8.612, 4.817, 23.722], [2.316, 0.451, 13.236], [7.166, 8.316, 22.2], [1.92, 4.813, 22.192], [1.235, 3.708, 17.854], [2.981, 4.853, 18.148], [2.258, 2.484, 16.41], [9.317, 5.428, 16.983], [4.502, 10.064, 23.298], [9.542, 7.633, 18.898], [2.597, 4.584, 15.962], [1.849, 4.772, 20.057], [8.3, 4.57, 18.502], [1.919, 1.315, 22.191], [9.756, 6.565, 23.294], [7.538, 8.589, 20.154], [5.8, 4.814, 23.667], [0.461, 9.289, 16.864], [4.503, 6.563, 23.297], [5.754, 3.064, 21.713], [7.95, 1.433, 17.938], [3.767, 2.929, 17.878], [9.555, 0.746, 16.584], [3.358, 8.314, 23.719], [4.86, 8.256, 19.446], [0.55, 1.315, 23.662], [7.042, 10.139, 17.763], [1.189, 8.365, 20.116], [7.126, 1.222, 19.975], [0.577, 3.034, 19.608], [3.03, 10.065, 21.907], [8.279, 10.065, 21.91], [5.798, 8.314, 23.672], [4.162, 3.228, 11.971], [2.695, 9.921, 18.877], [0.168, 0.134, 17.345], [0.422, 10.248, 12.682], [3.098, 8.624, 16.807], [7.861, 4.554, 14.328], [6.205, 6.035, 15.57], [8.159, 2.682, 16.065], [4.653, 6.04, 17.447], [8.664, 8.132, 16.59], [0.62, 7.632, 13.134], [3.802, 6.695, 15.034], [5.934, 6.067, 16.878], [1.574, 6.295, 17.866], [5.699, 9.137, 11.603], [0.304, 3.019, 15.563], [1.324, 0.946, 17.368]]}, "structure_after_r2SCAN": {"cell_angstrom": [10.5, 10.5, 29.0], "elements": "O O O Si O Si Si Si Si O O O Si O O Si O O Si O Si O O Si O Si O Si O Si O O O O O Si O O Si O Si O O O O O O Si O O O O O O O Si O Si Si Si Si O Si O O O O O Si O O O O Hf O Hf Hf O O O O O O O O O Hf Hf O O O Hf O Hf O O O O Hf O Hf O O O Hf O Hf Hf O O O O Hf Hf Hf O Hf Hf O Hf O O O Hf Hf Hf O O O Hf O Hf O O O O O O O O Hf O O O Sr Sr B O O Sr O O O Sr Sr Sr B O O O O", "tags": "10100111100101111100001100001000111111010101001000010001111010110101010022122122122221112121112222212211211121221221111211112212122111212111122211111111111111111", "positions_angstrom": [[3.066, 5.118, 10.166], [8.64, 5.703, 7.557], [2.185, 9.78, 9.175], [5.654, 4.928, 6.747], [6.681, 10.021, 8.856], [5.98, 1.114, 9.235], [2.183, 8.838, 15.88], [3.634, 6.348, 11.111], [1.692, 4.825, 9.286], [6.353, 4.644, 8.193], [8.553, 8.902, 7.438], [1.886, 2.366, 12.133], [1.719, 0.686, 8.538], [9.867, 1.955, 11.1], [10.56, 5.594, 14.102], [8.88, 0.698, 10.901], [4.708, 0.516, 10.049], [8.564, 10.533, 12.323], [2.967, 1.622, 5.969], [2.766, 3.223, 5.658], [8.082, 9.222, 8.936], [2.188, 3.916, 8.026], [4.656, 0.992, 12.626], [0.868, 2.53, 10.906], [8.873, 7.211, 5.41], [7.969, 4.474, 8.404], [9.904, 9.843, 5.398], [2.728, 4.519, 6.611], [2.21, 9.716, 14.524], [0.227, 0.651, 5.939], [0.451, 7.987, 6.779], [4.494, 1.259, 5.475], [5.685, 2.766, 10.01], [9.196, 10.037, 9.802], [8.103, 4.177, 9.984], [3.066, 8.446, 9.256], [1.487, 1.7, 9.7], [7.412, 7.891, 9.721], [8.563, 2.838, 6.016], [3.243, 9.67, 11.864], [8.208, 5.837, 5.986], [7.538, 1.503, 10.333], [2.876, 1.287, 7.563], [6.923, 3.568, 12.281], [8.455, 3.114, 7.63], [5.592, 3.574, 5.882], [3.443, 6.035, 12.666], [9.53, 8.482, 6.225], [0.432, 0.506, 7.554], [6.58, 5.996, 5.939], [1.726, 0.815, 5.276], [2.644, 7.555, 10.581], [4.114, 5.325, 6.873], [0.811, 6.047, 8.565], [7.326, 1.817, 5.6], [9.846, 10.352, 13.347], [3.221, 1.973, 14.499], [4.679, 10.323, 11.519], [5.862, 8.068, 10.268], [1.43, 6.865, 7.313], [7.066, 3.147, 10.759], [1.761, 5.754, 6.162], [10.104, 2.113, 15.401], [0.725, 4.059, 10.338], [8.563, 4.352, 5.33], [5.234, 6.64, 10.824], [5.712, 1.647, 7.714], [4.677, 8.496, 9.227], [5.797, 2.002, 6.143], [10.034, 1.369, 13.989], [2.737, 7.598, 7.944], [9.898, 2.016, 5.635], [8.91, 3.252, 21.777], [10.383, 10.251, 23.162], [7.466, 6.417, 17.712], [10.385, 3.252, 23.162], [2.546, 8.501, 22.058], [10.522, 0.23, 18.63], [1.179, 5.0, 23.529], [3.659, 6.751, 21.774], [7.284, 3.275, 18.027], [6.38, 6.753, 21.58], [9.238, 1.503, 23.59], [3.987, 5.002, 23.588], [8.908, 6.755, 21.778], [9.861, 2.894, 18.579], [5.809, 2.913, 19.311], [10.292, 9.387, 19.963], [1.178, 8.502, 23.532], [10.398, 5.07, 19.634], [6.379, 10.252, 21.581], [6.655, 10.069, 19.378], [5.057, 4.904, 19.53], [1.159, 6.648, 19.392], [1.132, 3.251, 21.574], [6.427, 1.501, 23.537], [3.661, 3.252, 21.773], [9.238, 8.504, 23.59], [5.133, 3.25, 23.164], [5.223, 1.018, 19.231], [7.796, 1.503, 22.066], [3.986, 1.502, 23.587], [1.743, 7.341, 15.302], [2.292, 1.661, 19.983], [7.798, 5.002, 22.064], [9.654, 9.09, 14.295], [6.194, 6.554, 19.419], [1.049, 5.385, 15.744], [1.13, 10.25, 21.575], [7.683, 5.218, 19.962], [1.13, 6.752, 21.575], [9.239, 5.004, 23.589], [2.518, 0.592, 13.128], [7.794, 8.503, 22.067], [2.548, 5.0, 22.058], [1.847, 3.832, 17.729], [3.566, 4.998, 18.027], [2.826, 2.637, 16.265], [9.903, 5.606, 16.856], [5.13, 10.251, 23.165], [10.142, 7.804, 18.818], [3.128, 4.73, 15.804], [2.46, 4.938, 19.922], [8.905, 4.759, 18.386], [2.547, 1.502, 22.058], [10.384, 6.752, 23.161], [8.147, 8.78, 20.029], [6.428, 5.001, 23.534], [0.978, 9.39, 16.871], [5.131, 6.75, 23.164], [6.382, 3.251, 21.58], [8.532, 1.613, 17.809], [4.38, 3.092, 17.707], [10.133, 0.882, 16.497], [3.986, 8.502, 23.586], [5.466, 8.439, 19.298], [1.178, 1.502, 23.529], [7.646, 10.305, 17.639], [1.826, 8.543, 19.981], [7.734, 1.411, 19.841], [1.163, 3.21, 19.481], [3.658, 10.252, 21.774], [8.907, 10.253, 21.777], [6.426, 8.502, 23.539], [4.27, 3.352, 12.364], [3.307, 10.08, 18.705], [0.74, 0.275, 17.258], [0.676, 10.215, 12.428], [3.62, 8.786, 16.545], [8.3, 4.624, 14.139], [6.708, 6.077, 15.427], [8.701, 2.767, 15.879], [5.206, 6.206, 17.317], [9.152, 8.281, 16.538], [1.086, 7.746, 12.952], [4.287, 6.819, 14.972], [6.477, 6.186, 16.736], [2.205, 6.467, 17.748], [5.835, 9.15, 11.508], [0.837, 3.151, 15.48], [1.923, 1.057, 17.184]]}, "run_times": ["melt and quench of 2 cells with the learned potential PET-MAD, 64 runs (161 atoms): 2,542 to 6,473 s each on 4 vCPUs (AMD EPYC, Intel Xeon).", "r²SCAN relaxation, 127 runs (161 atoms): 115 to 875 s each on 16 vCPUs (AMD EPYC, Intel Xeon).", "HSE06 single point, 4 runs (161 atoms): 391 to 465 s each on 16 vCPUs (AMD EPYC)."]}